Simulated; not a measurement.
{"formula": "Ta3Ge", "space_group": "Pm-3n", "property": "orbital make-up of the electronic states", "method": {"name": "r²SCAN, with Löwdin's projections of the states", "program": "our DFT code", "known_error": "In our tests on 61 crystals, our DFT code and VASP agreed within 0.05 eV on a centre and 1 point on a share nine times in ten, but another choice of orbitals often changes a share by 10 to 60% of itself, and typically moves a centre by 0.1 eV, or by 0.3 for an early metal's d and 0.7 for a metal's p."}, "notes": ["Our DFT code projects the states on free atoms' orbitals, made orthogonal by Löwdin's method, and our own script averages over energy, so counts and shares are approximate.", "A shell's centre is the mean energy of the middle 80% of its filled states, over all its element's atoms, and its marks are the means around their 10% and 90% points. Its count includes its share of the bonds, so a formally empty shell has one too.", "Energies are from the Fermi level, and states are counted down to −17 eV. A shell may have gaps between its marks, so its centre is a mean and needn't be a level. Weight in a distant band can pull a mark far out, and the centre too.", "Densities of states are of both spins, and are converged to about 5%, except beside narrow peaks and in dips. Those at the Fermi level are averaged over about 0.1 eV, so beside a steep edge they take in its tail.", "The rest of the states lies in shells that aren't named, such as most elements' outer s, or in no orbital, as between the atoms. Most metals' empty p shells aren't projected on, so their neighbours' counts and shares take in part of that weight.", "These states are calculated without spin–orbit coupling, which would split Ta 5d."], "values": {"filled_shells": {"Ta 5d": {"electrons_per_atom": 4.1, "centre_eV": -2.07, "lower_mark_eV": -5.0, "upper_mark_eV": -0.3}, "Ge 4s": {"electrons_per_atom": 1.3, "centre_eV": -9.61, "lower_mark_eV": -10.4, "upper_mark_eV": -5.8}, "Ge 4p": {"electrons_per_atom": 3.0, "centre_eV": -3.76, "lower_mark_eV": -5.9, "upper_mark_eV": -1.2}}, "states_at_the_fermi_level_per_eV_per_atom": 1.21, "mean_states_per_eV_per_atom_in_ranges_from_the_fermi_level": {"−1.5 to 0 eV": 0.92, "−0.3 to 0 eV": 1.18, "0 to 0.3 eV": 0.73, "0 to 1.5 eV": 0.4}, "shares_at_the_fermi_level_percent": {"Ta 5d": 86, "Ge 4p": 4, "Ge 4s": 1, "the rest": 9}, "states_at_the_fermi_level_per_eV_per_atom_of_its_element": {"Ta 5d": 1.38, "Ge 4s": 0.031, "Ge 4p": 0.2}}, "structure": {"cell": {"a": 5.147}, "sites": [["Ta", "6c", 0.25, 0, 0.5], ["Ge", "2a", 0, 0, 0]], "relaxed_in": "r²SCAN", "starting_structure": "a calculated one from the Alexandria database"}, "ground_state": {"method": "r²SCAN", "program": "our DFT code", "energy_above_hull_meV_per_atom": 134, "magnetic_order": "none"}, "notes_on_the_results": {"notes": ["Within 1.5 eV of the Fermi level the density of states, per eV and atom and averaged over about 0.1 eV, is highest (1.22) at −0.70 eV. It stays above half of that from −0.97 to +0.18 eV. Within 1.5 eV of the Fermi level it is lowest (0.18) at +0.55 eV.", "The remaining notes are on the crystal's structure and ground state.", "The crystal lies 134 meV per atom above another structure of this formula, one from the Materials Project in space group P4_2/n."]}, "run_times": {"this_property": ["Our DFT code, r²SCAN single point with density of states (8 atoms, 7×7×7 k-mesh, 13×13×13 k-mesh for the density of states): 23 s on 4 vCPUs (Intel Xeon)."]}}